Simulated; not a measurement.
{"reaction": "Zr(NMe2)3(OiPr) → Zr(NMe2)3(OH) + propene", "what": "Loss of an alkene from OiPr in tris(dimethylamido)(isopropoxo)zirconium, in the gas", "ligands": {"NMe2": "dimethylamido", "OiPr": "isopropoxo", "OH": "hydroxo"}, "about": "Each species is calculated as one uncharged molecule in vacuum, in its lowest form found, whatever its form in a real solid, liquid or vapour. Molecules are chosen to fill series, and some have never been made.", "series": ["Loss of an alkene from OiPr in M(NMe2)3(OiPr), in the gas", "Loss of an alkene from X in Zr(NMe2)3X, in the gas", "Loss of an alkene from OiPr in Zr(OiPr)Z3, in the gas"], "method": {"program": "The DFT code, in Gaussian basis sets, with all electrons and scalar relativity (X2C).", "structures": "Shapes, conformers and spins were searched with the learned potential OrbMol-v2. The lowest few of each spin were then relaxed in PBE0-D3(BJ), which also gave the harmonic vibrations. That used x2c-TZVPPall on C and H, and the energies' basis on other atoms.", "energies": "Single points on those structures, each with a search for lower electronic states, in x2c-TZVPPall (quadruple zeta from K on) with added diffuse functions, and with no counterpoise correction. Open shells are unrestricted, and so is a singlet where that lowers it. Each species has the spin that is lowest in ωB97M-V, which is the main method. ωB97M(2) is a double hybrid.", "CCSD(T)": "On restricted Hartree–Fock orbitals, in x2c-TZVPPall, plus MP2's change on going to x2c-QZVPPall with added diffuse functions. Hf to Hg instead have cc-pwCVTZ-PP and cc-pwCVQZ-PP, with core potentials. The valence is correlated, with any shells just under it, and the rest is frozen. It isn't extrapolated to a complete basis.", "thermal_terms": "An ideal gas at 1 bar, of rigid rotors with PBE0-D3(BJ)'s unscaled harmonic vibrations. The entropy of modes under about 100 cm⁻¹ is damped by Grimme's formula. Only one conformer counts, so entropies and free energies of floppy molecules are rough. All the methods share these terms, and the spin–orbit shift.", "charges_and_bond_orders": "Intrinsic charges and spin populations come from the DFT code's own form of intrinsic atomic orbitals, and bond orders are Wiberg–Mayer indices in similar orbitals.", "spin_orbit_coupling": "Its shift is that of self-consistent two-component PBE0, in a triple-zeta basis with spin–orbit core potentials on heavy atoms. A light degenerate radical has its first-order lowering instead, and a free F, Cl or Br atom has its hydride's shift plus that lowering (an atom's from the DFT code's built-in PBE atom)."}, "check_against_measurements": "This kind of step is unchecked, as the check had no such case. On 16 measured enthalpies of reductive elimination (of H2, CH4, SiH4 or a halogen, mostly from groups 13 and 14), ωB97M-V is off by a mean of 11 kJ/mol (3.7%), and passes the marks that were set beforehand.", "check_of_the_search": "Of 139 random reactions that were searched again, with 2.5 times the effort and other random starts, 0 of 263 species and 2 of 32 saddles came out over 4 kJ/mol lower. The largest fall in a barrier was 41 kJ/mol (13%). The reaction enthalpies moved by a mean of 0.1 kJ/mol (0.04%). That leaves out 1 whose repeat hadn't ended.", "products_less_reactants": {"enthalpy_at_298_K_kJ_per_mol": {"ωB97M-V": 69.1, "PBE0-D3(BJ)": 80.0, "r²SCAN-D4": 74.3, "ωB97M(2)": 72.8, "CCSD(T)": 69.5}, "agreement": "The 5 values agree on its sign. They span 11 kJ/mol, or 16% of ωB97M-V's.", "its_parts_kJ_per_mol": {"ωB97M-V electronic energy": 81.3, "spin–orbit shift": 0.0, "PBE0-D3(BJ) zero-point energy": -15.9, "heating to 298 K": 3.7}, "PBE0-D3(BJ)_entropy_at_298_K_J_per_mol_K": 195, "ωB97M-V_Gibbs_energy_at_1_bar_kJ_per_mol": {"298 K": 11, "500 K": -32, "700 K": -74}, "D3(BJ)_dispersion's_part_of_PBE0's_value_kJ_per_mol": 14.5}, "barrier": {"path": "One step, in the reactant's spin, in which a hydrogen moves from the alkyl group's second carbon to the ligand's donor atom, whose bond to that group breaks. No other mechanism was searched, and one may be faster.", "search": "It's the lowest found in 48 tries with the learned potential OrbMol-v2, refined in PBE0-D3(BJ). Only the potential's own saddle, which lies close by, was followed downhill to both sides.", "check_against_measurements": "This kind of step is unchecked, as the check had no such case. A check on 9 measured activation energies (of β-hydride elimination from alkyls of B, Al and Ga, and of the decay of SiH4, Si2H6 and GeH4) missed its marks, as only 5 gave a saddle in PBE0. With ωB97M-V added for such saddles, 9 of the same cases give one, and ωB97M-V is off by a mean of 10 kJ/mol (6.3%), and most on Si2H6, whose saddle lies under its products. Its changes between like molecules are 83% off, and too few are clear for a verdict.", "from_the_separate_reactants_to_the_saddle_without_tunnelling": {"enthalpy_at_298_K_kJ_per_mol": {"ωB97M-V": 269.8, "PBE0-D3(BJ)": 262.9, "r²SCAN-D4": 247.0, "ωB97M(2)": 269.1, "CCSD(T)": 274.1}, "agreement": "The 5 values agree on its sign. They span 27 kJ/mol, or 10% of ωB97M-V's.", "its_parts_kJ_per_mol": {"ωB97M-V electronic energy": 290.8, "spin–orbit shift": 0.0, "PBE0-D3(BJ) zero-point energy": -21.4, "heating to 298 K": 0.3}, "PBE0-D3(BJ)_entropy_at_298_K_J_per_mol_K": -2, "ωB97M-V_Gibbs_energy_at_1_bar_kJ_per_mol": {"298 K": 271, "500 K": 270, "700 K": 270}, "D3(BJ)_dispersion's_part_of_PBE0's_value_kJ_per_mol": -2.7}, "saddle_in_PBE0-D3(BJ)": {"imaginary_wavenumber_cm⁻¹": 1805, "breaking": [{"bond": "C–H", "length_Å": 1.308, "order": 0.45}, {"bond": "O–C", "length_Å": 2.036, "order": 0.34}], "forming": [{"bond": "O–H", "length_Å": 1.353, "order": 0.3}], "moving_hydrogen's_intrinsic_charge_e": 0.34, "centre's_intrinsic_charge_e": 1.43, "atoms_Å": "Zr 0.000 0.000 0.000; C -2.732 -1.573 0.185; N -1.435 -1.418 -0.418; C -1.204 -2.370 -1.473; H -2.857 -2.567 0.640; H -2.884 -0.828 0.969; H -3.544 -1.454 -0.549; H -0.229 -2.204 -1.945; H -1.961 -2.297 -2.269; H -1.219 -3.408 -1.106; C -0.442 1.434 -2.618; N 0.589 0.868 -1.788; C 1.881 0.922 -2.413; H -0.269 2.502 -2.833; H -1.423 1.356 -2.135; H -0.522 0.923 -3.590; H 2.638 0.477 -1.765; H 2.192 1.957 -2.631; H 1.900 0.381 -3.373; C 2.098 -2.227 0.659; N 1.696 -0.852 0.792; C 2.607 -0.099 1.615; H 1.388 -2.783 0.041; H 2.152 -2.736 1.633; H 3.090 -2.319 0.191; H 2.694 -0.519 2.628; H 2.272 0.937 1.721; H 3.621 -0.076 1.187; C -0.905 3.528 2.409; C -0.731 3.464 1.016; C 0.557 3.753 0.351; O -0.689 1.430 1.096; H -0.799 2.247 2.169; H -0.072 3.878 3.008; H -1.898 3.711 2.800; H -1.609 3.430 0.381; H 0.551 4.816 0.078; H 0.692 3.162 -0.554; H 1.395 3.588 1.028"}}, "rates": {"method": "Transition-state theory for this one path, with no tunnelling or recrossing. It's capped where the step or its reverse would outrun the collisions of hard spheres 5 Å across. It's the forward rate alone, in the high-pressure limit, so a small molecule at a reactor's pressure can be far slower, and a surface far faster. The rates aren't checked against measurements, and an error of 10 kJ/mol changes one 8-fold at 300 °C. The methods share their entropies, whose error can be tenfold too, and isn't in the spread.", "200 °C": {"log10_of_the_rate_per_s": {"ωB97M-V": -16.9, "PBE0-D3(BJ)": -16.1, "r²SCAN-D4": -14.3, "ωB97M(2)": -16.8, "CCSD(T)": -17.3}, "spread_across_methods_in_powers_of_ten": 3.0, "in_ωB97M-V": {"set_by": "the saddle", "ΔH_kJ_per_mol": 271, "log10_of_the_prefactor_of_exp(−ΔH/RT)_per_s": 13.0}}, "300 °C": {"log10_of_the_rate_per_s": {"ωB97M-V": -11.6, "PBE0-D3(BJ)": -10.9, "r²SCAN-D4": -9.5, "ωB97M(2)": -11.5, "CCSD(T)": -11.9}, "spread_across_methods_in_powers_of_ten": 2.5, "in_ωB97M-V": {"set_by": "the saddle", "ΔH_kJ_per_mol": 271, "log10_of_the_prefactor_of_exp(−ΔH/RT)_per_s": 13.1}}, "400 °C": {"log10_of_the_rate_per_s": {"ωB97M-V": -7.8, "PBE0-D3(BJ)": -7.3, "r²SCAN-D4": -6.0, "ωB97M(2)": -7.7, "CCSD(T)": -8.1}, "spread_across_methods_in_powers_of_ten": 2.1, "in_ωB97M-V": {"set_by": "the saddle", "ΔH_kJ_per_mol": 271, "log10_of_the_prefactor_of_exp(−ΔH/RT)_per_s": 13.2}}}, "species": [{"species": "Zr(NMe2)3(OiPr)", "name": "tris(dimethylamido)(isopropoxo)zirconium", "formula": "C9H25N3OZr", "spin": "singlet", "starts_relaxed": {"by the learned potential": 40, "by DFT, until clearly higher": 2}, "in_PBE0-D3(BJ)": {"bonds_to_the_centre": [{"ligand": "NMe2", "count": 3, "distances_Å": {"Zr–N": 2.047}, "bond_order": 0.95, "relaxed_force_constant_N_per_m": 281, "ligand's_intrinsic_charge_e": -0.34}, {"ligand": "OiPr", "count": 1, "distances_Å": {"Zr–O": 1.945}, "bond_order": 0.92, "relaxed_force_constant_N_per_m": 325, "ligand's_intrinsic_charge_e": -0.41}], "angles_degrees": {"N–Zr–N": [107, 108], "N–Zr–O": [111, 112]}, "centre's_charge_e": {"intrinsic": 1.43, "Bader": 2.45}, "dipole_moment_D": 0.45, "highest_filled_level_eV": -5.86, "orbital_gap_eV": 5.56, "zero_point_energy_kJ_per_mol": 895.3, "entropy_at_298_K_J_per_mol_K": 657, "strongest_harmonic_infrared_bands_[cm⁻¹,km/mol]": [[545, 220], [984, 388], [1215, 582], [2962, 711], [2996, 295]], "atoms_Å": "Zr 0.000 0.000 0.000; C -2.513 -1.652 0.172; N -1.426 -1.290 -0.703; C -1.573 -1.848 -2.021; H -2.570 -2.739 0.326; H -2.392 -1.191 1.159; H -3.487 -1.325 -0.220; H -0.747 -1.538 -2.663; H -2.511 -1.529 -2.500; H -1.584 -2.948 -1.997; C 0.339 1.610 -2.473; N 1.055 0.711 -1.602; C 2.431 0.549 -1.985; H 0.782 2.617 -2.488; H -0.703 1.724 -2.152; H 0.316 1.245 -3.511; H 2.940 -0.129 -1.297; H 2.974 1.506 -1.982; H 2.525 0.131 -2.998; C 1.414 -2.479 1.401; N 1.315 -1.067 1.145; C 2.254 -0.297 1.922; H 0.680 -3.026 0.807; H 1.238 -2.717 2.461; H 2.411 -2.868 1.146; H 2.110 -0.434 3.004; H 2.149 0.775 1.717; H 3.295 -0.568 1.691; C -0.091 3.070 2.609; C -1.173 2.639 1.636; C -1.443 3.702 0.585; O -0.815 1.440 1.023; H 0.839 3.270 2.070; H -0.380 3.978 3.142; H 0.098 2.284 3.341; H -2.100 2.468 2.202; H -1.768 4.637 1.045; H -2.221 3.368 -0.103; H -0.534 3.897 0.009"}}, {"species": "Zr(NMe2)3(OH)", "name": "tris(dimethylamido)(hydroxo)zirconium", "formula": "C6H19N3OZr", "spin": "singlet", "starts_relaxed": {"by the learned potential": 32, "by DFT, until clearly higher": 1}, "in_PBE0-D3(BJ)": {"bonds_to_the_centre": [{"ligand": "NMe2", "count": 3, "distances_Å": {"Zr–N": 2.04}, "bond_order": 0.97, "relaxed_force_constant_N_per_m": 286, "ligand's_intrinsic_charge_e": -0.33}, {"ligand": "OH", "count": 1, "distances_Å": {"Zr–O": 1.956}, "bond_order": 0.91, "relaxed_force_constant_N_per_m": 260, "ligand's_intrinsic_charge_e": -0.45}], "angles_degrees": {"N–Zr–N": [106, 107], "N–Zr–O": [111, 112, 113]}, "centre's_charge_e": {"intrinsic": 1.45, "Bader": 2.46}, "dipole_moment_D": 0.52, "highest_filled_level_eV": -5.89, "orbital_gap_eV": 5.56, "zero_point_energy_kJ_per_mol": 670.1, "entropy_at_298_K_J_per_mol_K": 588, "strongest_harmonic_infrared_bands_[cm⁻¹,km/mol]": [[653, 174], [985, 407], [2964, 708], [2998, 284], [4023, 167]], "atoms_Å": "Zr 0.000 0.000 0.000; C -2.423 -1.543 -0.761; N -0.983 -1.618 -0.762; C -0.493 -2.811 -1.396; H -2.841 -1.557 -1.778; H -2.876 -2.378 -0.206; H -2.768 -0.618 -0.284; H -0.844 -3.717 -0.881; H 0.598 -2.825 -1.390; H -0.827 -2.886 -2.442; C 0.293 1.005 2.779; N -0.201 -0.124 2.029; C -0.812 -1.120 2.867; H 1.069 0.709 3.500; H 0.741 1.753 2.115; H -0.505 1.510 3.343; H -1.181 -1.952 2.264; H -1.659 -0.712 3.439; H -0.099 -1.527 3.599; C 2.438 0.137 -1.749; N 1.983 -0.237 -0.432; C 3.060 -0.662 0.422; H 1.603 0.482 -2.370; H 2.907 -0.708 -2.274; H 3.174 0.953 -1.715; H 2.684 -0.918 1.414; H 3.573 -1.547 0.018; H 3.822 0.123 0.542; O -0.677 1.682 -0.736; H -1.180 2.477 -0.867"}}, {"species": "propene", "name": "propene", "formula": "C3H6", "smiles": "C=CC", "spin": "singlet"}], "run_times": ["search over shapes, conformers and spins, with the learned potential OrbMol-v2, 3 runs (9 to 39 atoms): 18 to 443 s each on 4 vCPUs (AMD EPYC).", "PBE0-D3(BJ) relaxations and vibrations, in the DFT code, 2 runs (30 to 39 atoms): 176 to 1,129 s each on 16 vCPUs (AMD EPYC).", "single points in four functionals, with PBE0's charges and bond orders, in the DFT code, 3 runs (30 to 39 atoms): 112 to 379 s each on 16 vCPUs (AMD EPYC).", "PBE0-D3(BJ) relaxations and vibrations, in the DFT code (9 atoms): 12 s on 4 vCPUs (AMD EPYC).", "single points in four functionals, with PBE0's charges and bond orders, in the DFT code (9 atoms): 27 s on 4 vCPUs (AMD EPYC).", "PBE0 single points without and with spin–orbit coupling, in the DFT code, 2 runs (39 atoms): 38 to 46 s each on 16 vCPUs (AMD EPYC).", "CCSD(T) in a triple-zeta basis, and MP2 in a quadruple-zeta one, in the DFT code, 3 runs (30 to 39 atoms): 58 to 99 s each on one H200.", "PBE0 single points without and with spin–orbit coupling, in the DFT code (30 atoms): 19 s on 8 vCPUs (AMD EPYC).", "PBE0 single points without and with spin–orbit coupling, in the DFT code (9 atoms): 4 s on 4 vCPUs (AMD EPYC).", "CCSD(T) in a triple-zeta basis, and MP2 in a quadruple-zeta one, in the DFT code (9 atoms): 7 s on 8 vCPUs (AMD EPYC).", "search for the saddle point, with the learned potential OrbMol-v2 (39 atoms): 1,955 s on 4 vCPUs (AMD EPYC).", "PBE0-D3(BJ) saddle search and vibrations, in the DFT code (39 atoms): 411 s on 16 vCPUs (AMD EPYC)."]}